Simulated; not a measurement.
{"formula": "Ca11GaSb9", "space_group": "Iba2", "property": "band gap", "method": {"name": "HSE06, without phonons or spin–orbit coupling, but for the values that name the coupling", "program": "dft", "known_error": "In our tests on 150 semiconductors to which it gave 1 to 4 eV, HSE06 missed the measured gap by 0.3 eV on average, and was up to about 1 eV too narrow in ionic ones."}, "notes": ["The change that spin–orbit coupling makes to the gap is from HSE06 made self-consistent with it.", "HSE06's band edges weren't searched for again with the coupling, so its gap with that may really be narrower.", "In our tests on 16 gaps under 4 eV, HSE06 with the coupling was 0.2 eV narrower than measured on average, and it can be 1 eV narrower in an ionic crystal.", "Coordinates of k are in the reciprocal axes of the conventional cell."], "caution": "The crystal's structure or ground state is in some doubt; see the notes after the results.", "structure": {"cell": {"a": 11.781, "b": 12.422, "c": 16.697}, "sites": [["Ca", "4a", 0, 0, 0], ["Ca", "8c", 0.0719, 0.2764, 0.0204], ["Ca", "8c", 0.0911, 0.2729, 0.3386], ["Ca", "8c", 0.1587, 0.1725, 0.6801], ["Ca", "8c", 0.1831, 0.4417, 0.8079], ["Ca", "8c", 0.183, 0.4474, 0.5517], ["Ga", "4a", 0, 0, 0.2846], ["Sb", "4b", 0, 0.5, 0.4284], ["Sb", "8c", 0.0356, 0.3905, 0.1822], ["Sb", "8c", 0.1307, 0.114, 0.177], ["Sb", "8c", 0.1445, 0.1367, 0.8674], ["Sb", "8c", 0.1773, 0.1784, 0.4978]], "relaxed_in": "r²SCAN+rVV10", "starting_structure": "a calculated one from the Materials Project"}, "values": {"band_gap_eV": 1.38, "gap_type": "direct", "valence_top_at": "zone-boundary point k = (0.5, 0.5, 0)", "conduction_bottom_at": "zone-boundary point k = (0.5, 0.5, 0)", "least_direct_gap_eV": 1.38, "band_gap_with_spin_orbit_eV": 1.27, "gap_type_with_spin_orbit": "indirect", "least_direct_gap_with_spin_orbit_eV": 1.35}, "ground_state": {"method": "r²SCAN+rVV10", "program": "dft", "energy_above_hull_meV_per_atom": 0, "band_gap_eV": 1.14, "band_gap_with_spin_orbit_eV": 1.04, "magnetic_order": "none"}, "notes_on_the_results": {"notes": ["The remaining notes are on the crystal's structure and ground state.", "The ground state's band edges weren't searched for again with spin–orbit coupling, so its gap with that may be too wide."]}, "run_times": {"this_property": ["HSE06 single point with band energies, 2 runs (42 atoms, 4 k-points): 45 s (bands at 1 k-point) and 1.9 min (bands at 5 k-points) on 32 vCPUs (Intel Xeon).", "HSE06+SOC single point with band energies (42 atoms, 4 k-points, bands at 1 k-point): 4.0 min on 32 vCPUs (Intel Xeon).", "Together these used 3.5 vCPU-hours."]}}